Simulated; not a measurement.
{"title": "A matched pair for the selective deposition of HfO₂: Hf(NMe₂)₄, with SiMe₃(NMe₂) as the inhibitor, on W(110) and on HfO₂", "precursor": "Hf(NMe₂)₄ [tetrakis(dimethylamido)hafnium]", "inhibitor": "SiMe₃(NMe₂) [(dimethylamino)trimethylsilane]", "co-reactant": "H₂O [water]", "series": ["Selective deposition: Hf(NMe₂)₄ [tetrakis(dimethylamido)hafnium], after SiMe₃(NMe₂) [(dimethylamino)trimethylsilane], on two surfaces. The first is each member in turn, and the second is amorphous HfO₂ with 6.7 OH per nm²", "Selective deposition: each precursor, after SiMe₃(NMe₂) [(dimethylamino)trimethylsilane], on two surfaces. The first is bare W(110), and the second is amorphous HfO₂ with 6.7 OH per nm²", "Selective deposition: Hf(NMe₂)₄ [tetrakis(dimethylamido)hafnium], after each inhibitor, on two surfaces. The first is bare W(110), and the second is amorphous HfO₂ with 6.7 OH per nm²", "Selective deposition: Hf(NMe₂)₄ [tetrakis(dimethylamido)hafnium], after SiMe₃(NMe₂) [(dimethylamino)trimethylsilane], on two surfaces. The first is bare W(110), and the second is each member in turn"], "method": "Plane-wave PAW DFT, on periodic slabs. Learned potentials quenched any glass and proposed the poses and paths, and r²SCAN+rVV10 refined the lowest, so it gives the structures, bond lengths and charges. The other functionals' energies are single points on those structures, with hybrids only where the slab has a gap. A lower pose or path may exist, and only a few sorts of first reaction were searched. On a layer those were up to three sorts at what is left of the surface, and one attack on the inhibitor.", "known_errors": "Such calculations failed our test of whether they predict a measured selectivity. A kinetic rule, which we fixed beforehand, turned their energies into a call of growth on one surface, on the other, or with no selectivity. It was right for 22 of 50 published cases (44%), where always saying “no selectivity” is right for 25. Of the 25 selective cases it got 6 and had 3 backwards, and it called 9 of the other 25 selective. Where all the functionals agreed it was right for 19 of 38. On 24 further cases it got 11, as does that same guess. This tests the slabs, the energies and that rule together, and says nothing of any one energy's accuracy. The simpler comparisons of rates that are given here weren't tested themselves, and neither they nor the methods' agreement should be read as a forecast of whether or where a film grows. Each surface is one small, ideal patch, which is taken to stay as it is. A rate is that of the most reactive site that was found, however scarce, so a face with few such sites can seem as reactive as one with many. Steps, grain boundaries, dirt, later reactions, the precursor's decomposition in the gas and the growth of nuclei are left out, so a ratio of first steps' rates isn't a film's selectivity. This method's transition states missed our check against measurements: r²SCAN+rVV10 put 18 of 19, mostly of small molecules on silicon and metals, lower against the gas than experiments do, and was off by 0.38 eV on average (76% of their mean size, or 3.7 decades in a rate at 250 °C), and rev-vdW-DF2 by 0.30 eV (59%). A second check judged r²SCAN+rVV10's mean errors by pass marks that we fixed beforehand. Its measurements are mostly of small molecules, and its desorptions mostly of weakly bound ones, near 200 K. The 55 free-energy barriers to desorption from metals were 22% off, mostly too high, which passes, but is no better than guessing one value for all (rev-vdW-DF2 was 30% off, mostly too low, and misses). Without Au and Ag r²SCAN+rVV10's error is 32%, which would miss. The 31 on bare oxides and graphite were 18% off, which passes (rev-vdW-DF2 was 29% off, and misses). The 20 prefactors of desorption were 1.5 decades off, mostly too high, which only just passes, but is no better than guessing one value for all. The 16 free-energy barriers to a first reaction on metals were 26% off, mostly too low, which misses (rev-vdW-DF2 was 26% off, mostly too low, and misses). The 14 free-energy barriers to a layer's decomposition on metals were 51% off, mostly too high, which misses, and is no better than guessing one value for all (rev-vdW-DF2 was 50% off, and misses). The worst was four times too high, in a perfect layer that left its fragments no free site, and 3 more layers gave no value. The 10 chances that a precursor reacts at a collision were 4.2 decades off, too high in 8, which misses, and is no better than guessing one value for all (rev-vdW-DF2 was 4.0 decades off, too high in 8, and misses). About half of those references are our estimates from the dose that saturates a face, whereas the calculation is for its best site. The 12 chances that H₂ or CH₄ reacts at a collision with a metal were 1.6 decades off, too high in 12, which passes (rev-vdW-DF2 was 1.0 decades off, too high in 10, and passes). The 43 full layers' densities were 27% off, which misses. On metals the outcome was right for 42 of 43 molecules that react on heating, and 18 of 27 that leave whole, which misses. Another 5 of its slowest cases hadn't ended. No rate was checked for a precursor of Mo, Ru or Hf, on a native oxide, or for any precursor on a layer.", "definitions": "Energies are electronic ones, in eV, with no zero-point term. A binding energy, a top and a reaction energy count from the surface and the molecule apart, and are negative where they lie lower. A reaction's top is its highest saddle, or what stands in for one, and its products may lie higher still. Its barrier is that top above the whole molecule's bound state, as it's given. No barrier was searched between that state and the gas or a path's start, so the desorption barrier is taken as the binding's size. A reaction's values are those of the site where its path was followed, and its product may lie lower at another. A table of the fastest reaction's rates takes each method's own fastest at each temperature. But on a layer each reaction's way in from the gas was followed too, and gives the top where it's the harder step. A layer's loss counts from the intact layer, with any co-reactant apart. It's that of one of the better-held molecules, so a weaker one may go sooner, and the last ones later. A method that has no value for it is given r²SCAN+rVV10's in the fates. Those and the uptakes are a freshly dosed layer's, before any co-reactant. A star marks what is bound to the surface, and ·H a molecule or ligand that has taken up a hydrogen.", "rates": {"about": "Rates are by transition-state theory, from each named method's energies on r²SCAN+rVV10's structures, with a value for each temperature. The spread is the range of the methods' logarithms. rev-vdW-DF2 and optB88-vdW are close kin, so their agreement shows little. Gases are ideal, with their translation, rigid rotation, symmetry number and spin. Calculated vibrations are r²SCAN+rVV10's harmonic ones, of the whole molecule and of the surface's light atoms that it engages. A small imaginary one counts as real, and any under 50 cm⁻¹ is raised to that. Estimated vibrations come from a rule of ours, which turns a gas's rigid motions into soft vibrations and is fitted to calculated ones, so their prefactors are only typical ones. On 919 calculated states, most of them outside that fit, it misses the free energy's thermal part by 12% on average (about 13-fold in a rate at 280 °C), and by far more with bulky ligands, so it's shifted to match a like calculated state where there is one. For a bulky precursor that is bonded or reacting on an insulator's layer, that shift instead comes from fits of ours to how tightly its structure is held, made on about 4,000 calculated states. With each face left out in turn, they miss those states' thermal part by 5% on average (about threefold in a rate at 250 °C). They're less sure in the most crowded states, and at a top that is no saddle. On a conductor's layer the same fits are used, and are less sure, since they were made on insulators. They're corrected there by half of their mean miss on the clean face, for that precursor or else for others. Every site is taken to cover 0.2 nm², to match the calculated one, to ignore its neighbours and to trap each molecule that strikes it while it's empty. Desorption follows from that by detailed balance. “At once” marks a constant over kT/h, about 10¹³ s⁻¹, where this theory fails and no spread is given. A reaction's rate is how fast an unreacted site is converted for good, if that were its only reaction. A product can fall back until its by-product leaves, or until a further step uses it up, which is assumed to take a second. Only the time that a site spends unreacted is counted, so a rate can exceed that step's. A layer's group that leaves as a molecule counts as lost only once it's in the gas. An H atom that splits off an arriving molecule on a metal is assumed not to return. The rate includes the wait for a molecule, so it can't exceed the collisions, and methods that all reach that limit may still differ on the barrier. Tunnelling, other conformers and a weakly bound molecule's free gliding are left out, so the spread isn't the whole error. These are single steps on an ideal face, and not rates of growth.", "celsius": [150, 250, 350], "pressures_Pa": {"precursor": 10, "inhibitor": 100, "co-reactant": 100}}, "surfaces": {"W(110)": {"is": "bare W(110)", "work_function_eV": {"r²SCAN+rVV10": 4.99}}, "HfO₂": {"is": "amorphous HfO₂ with 6.7 OH per nm²", "note": "This is one patch of 1.2 nm² of one glass, whose sites differ from each other and from other patches'.", "slab's_band_edges_from_the_vacuum_eV": {"r²SCAN+rVV10": {"highest_filled": -5.69, "lowest_empty": -1.4}, "HSE06-D3(BJ)": {"highest_filled": -6.39, "lowest_empty": -1.07}}}}, "precursor_on_the_clean_surfaces": {"W(110)": {"cell": "1.13 nm², 64 atoms before the gas, 3×3 k-points and 510 eV", "whole_molecule": {"held_by": "3 bonds between its Hf and the face's W and 3 bonds between its N and the face's W", "shortest_distances_Å": {"its Hf to the face's W": 2.97, "its N to the face's W": 2.3}, "its_most_stretched_bond": "Hf–N, by 7%", "bader_charge_of_the_bound_molecule_e": -0.37, "binding_energy_eV": {"r²SCAN+rVV10": -4.02, "rev-vdW-DF2": -3.41, "optB88-vdW": -3.36, "spread": "0.66 eV (16%)"}, "vibrations": "calculated", "desorption": {"log10_rate_constant_per_second": {"r²SCAN+rVV10": [-23.7, -14.6, -8.5], "rev-vdW-DF2": [-16.6, -8.8, -3.6], "optB88-vdW": [-15.9, -8.3, -3.2], "spread": [7.8, 6.3, 5.3]}}}, "fastest_reaction_by_r²SCAN+rVV10_at_250_C": {"equation": "Hf(NMe₂)₄ → C₈H₂₃HfN₄* + H*, by C–H scission", "sort": "scission of one of its C–H bonds", "lengths_at_its_top_Å": {"C–H, parting": 1.48}, "bader_charge_of_the_gas's_atoms_at_its_end_e": -1.24, "reaction_energy_eV": {"r²SCAN+rVV10": -4.89, "rev-vdW-DF2": -4.13, "optB88-vdW": -3.96, "spread": "0.93 eV (19%)"}, "vibrations": "calculated"}, "other_reactions": [{"equation": "Hf(NMe₂)₄ → Hf(NMe₂)₃* + NMe₂*", "doubts": ["Some of these results are doubtful; see the notes after them."], "r²SCAN+rVV10": {"reaction_energy_eV": -4.24}, "notes_on_the_results": {"doubts": ["At 250 °C its product mostly falls back.", "One of its bonds parts where no saddle was located, so its saddle is that of another stage."]}}]}, "HfO₂": {"cell": "1.19 nm², 105 atoms before the gas, 1×1 k-points and 540 eV", "doubts": ["Some of these results are doubtful; see the notes after them."], "whole_molecule": {"held_by": "1 bond between its Hf and the face's O, 1 bond between its N and the face's Hf and 1 hydrogen bond between its N and the face's H", "shortest_distances_Å": {"its Hf to the face's O": 2.13, "its N to the face's Hf": 2.33, "its N to the face's H": 1.88}, "its_most_stretched_bond": "Hf–N, by 11%", "bader_charge_of_the_bound_molecule_e": 0.07, "binding_energy_eV": {"r²SCAN+rVV10": -2.19, "rev-vdW-DF2": -1.83, "optB88-vdW": -2.14, "HSE06-D3(BJ)": -2.18, "ωB97M-V": -2.24, "spread": "0.41 eV (19%)"}, "vibrations": "calculated", "desorption": {"log10_rate_constant_per_second": {"r²SCAN+rVV10": [-2.5, 2.2, 5.5], "rev-vdW-DF2": [1.7, 5.7, 8.3], "optB88-vdW": [-1.9, 2.7, 5.9], "HSE06-D3(BJ)": [-2.4, 2.3, 5.5], "ωB97M-V": [-3.2, 1.7, 5.0], "spread": [4.9, 4.0, 3.3]}}}, "fastest_reaction_by_r²SCAN+rVV10_at_250_C": {"equation": "O–H* + Hf(NMe₂)₄ → O–Hf(NMe₂)₃* + HNMe₂", "doubts": ["Some of these results are doubtful; see the notes after them."], "sort": "exchange of its NMe₂ with the face's O–H", "lengths_at_its_top_Å": {"O–H, parting": 1.1, "H–N, forming": 1.5, "Hf–O, forming": 2.56}, "desorption_barrier_of_the_by_product_eV": {"r²SCAN+rVV10": 1.08, "rev-vdW-DF2": 0.94, "optB88-vdW": 1.08, "HSE06-D3(BJ)": 0.92, "ωB97M-V": 1.17, "spread": "0.25 eV (23%)"}, "vibrations": "calculated and estimated", "notes_on_the_results": {"doubts": ["Another proposed path, which might be lower, came to nothing in DFT."]}}, "other_reactions": [{"equation": "Hf(NMe₂)₄ → HfC₈H₂₄N₄(H)*, with what it took from the face in brackets", "no_result": "DFT followed it, but its top, its product or its rate was unsound, so its values are left out. As calculated it wasn't clearly faster than those that are given, though it might be."}, {"equation": "Hf(NMe₂)₄ → Hf(NMe₂)₃* + NMe₂*", "no_result": "DFT followed it, but its top, its product or its rate was unsound, so its values are left out. As calculated it wasn't clearly faster than those that are given, though it might be."}], "notes_on_the_results": {"doubts": ["The face has rearranged under the bound molecule, in that 1 of its Hf–O bonds parted. The binding includes that, and no barrier to it was searched for."]}}}, "inhibitor_on_the_clean_surfaces": {"W(110)": {"cell": "1.13 nm², 64 atoms before the gas, 3×3 k-points and 510 eV", "whole_molecule": {"held_by": "1 bond between its N and the face's W", "shortest_distances_Å": {"its N to the face's W": 2.41}, "its_most_stretched_bond": "Si–N, by 6%", "bader_charge_of_the_bound_molecule_e": -0.08, "binding_energy_eV": {"r²SCAN+rVV10": -1.38, "rev-vdW-DF2": -1.11, "optB88-vdW": -1.14, "spread": "0.27 eV (20%)"}, "vibrations": "calculated", "desorption": {"log10_prefactor_per_second_at_250_C": 19.1, "log10_rate_constant_per_second": {"r²SCAN+rVV10": [3.1, 6.2, 8.3], "rev-vdW-DF2": [6.4, 8.8, 10.5], "optB88-vdW": [6.1, 8.6, 10.2], "spread": [3.3, 2.6, 2.2]}}}, "fastest_reaction_by_r²SCAN+rVV10_at_250_C": {"equation": "SiMe₃(NMe₂) → C₅H₁₄NSi* + H*, by C–H scission", "doubts": ["Some of these results are doubtful; see the notes after them."], "sort": "scission of one of its C–H bonds", "lengths_at_its_top_Å": {"C–H, parting": 1.39}, "bader_charge_of_the_gas's_atoms_at_its_end_e": -1.13, "reaction_energy_eV": {"r²SCAN+rVV10": -2.61, "rev-vdW-DF2": -2.16, "optB88-vdW": -2.03, "spread": "0.58 eV (22%)"}, "vibrations": "calculated", "log10_prefactor_per_second_at_250_C": 12.1, "notes_on_the_results": {"doubts": ["Its reaction energy is that of a lower form of the product, to which no way was calculated."]}}, "other_reactions": [{"equation": "SiMe₃(NMe₂) → SiMe₃* + NMe₂*", "doubts": ["Some of these results are doubtful; see the notes after them."], "r²SCAN+rVV10": {"reaction_energy_eV": -2.57}, "notes_on_the_results": {"doubts": ["No path was found.", "On its path the molecule comes near its periodic image, so the values include that contact."]}}]}, "HfO₂": {"cell": "1.19 nm², 105 atoms before the gas, 1×1 k-points and 540 eV", "whole_molecule": {"held_by": "1 bond between its N and the face's Hf", "shortest_distances_Å": {"its N to the face's Hf": 2.73}, "its_most_stretched_bond": "Si–N, by 4%", "bader_charge_of_the_bound_molecule_e": 0.02, "binding_energy_eV": {"r²SCAN+rVV10": -1.17, "rev-vdW-DF2": -0.89, "optB88-vdW": -1.18, "HSE06-D3(BJ)": -1.27, "ωB97M-V": -1.31, "spread": "0.42 eV (36%)"}, "vibrations": "calculated", "desorption": {"log10_prefactor_per_second_at_250_C": 19.3, "log10_rate_constant_per_second": {"r²SCAN+rVV10": [6.9, 9.3, 10.9], "rev-vdW-DF2": [10.4, 12.1, "at once"], "optB88-vdW": [6.9, 9.3, 10.9], "HSE06-D3(BJ)": [5.8, 8.4, 10.1], "ωB97M-V": [5.3, 8.0, 9.8], "spread": [5.1, 4.1, null]}}}, "fastest_reaction_by_r²SCAN+rVV10_at_250_C": {"equation": "O–H* + SiMe₃(NMe₂) → O–SiMe₃* + HNMe₂", "sort": "exchange of its NMe₂ with the face's O–H", "lengths_at_its_top_Å": {"O–H, parting": 1.67, "H–N, forming": 1.04, "Si–O, forming": 1.85}, "reaction_energy_with_the_by_product_in_the_gas_eV": {"r²SCAN+rVV10": -0.96, "rev-vdW-DF2": -0.85, "optB88-vdW": -0.94, "HSE06-D3(BJ)": -1.02, "ωB97M-V": -0.95, "spread": "0.17 eV (18%)"}, "desorption_barrier_of_the_by_product_eV": {"r²SCAN+rVV10": 0.95, "rev-vdW-DF2": 0.84, "optB88-vdW": 1.01, "HSE06-D3(BJ)": 0.97, "ωB97M-V": 0.93, "spread": "0.17 eV (18%)"}, "vibrations": "calculated", "log10_prefactor_per_second_at_250_C": 11.8}, "other_reactions": [{"equation": "SiMe₃(NMe₂) → SiMe₃* + NMe₂*, with further changes of bonds", "doubts": ["Some of these results are doubtful; see the notes after them."], "r²SCAN+rVV10": {"reaction_energy_eV": -1.41}, "notes_on_the_results": {"doubts": ["Bonds other than its own changed too, and the energies include that.", "Its reaction energy is that of a lower form of the product, to which no way was calculated."]}}]}}, "inhibitor_layers": {"W(110)": {"form": "a layer of SiC₅H₁₄N from SiMe₃(NMe₂), held by C–W and N–W bonds (SiMe₃(NMe₂) → SiC₅H₁₄N* + ½ H₂)", "molecules_in_the_cell": 3, "molecules_per_nm2": 2.0, "height_Å": 5.4, "bonds_to_the_face": {"Si–W": {"for_each_molecule": 0.3, "mean_Å": 3.18}, "C–W": {"for_each_molecule": 2.3, "mean_Å": 2.36}, "N–W": {"for_each_molecule": 1.0, "mean_Å": 2.4}}, "share_of_the_face_hidden_from_above": 0.84, "widest_opening_from_above_Å": 1.4, "widest_opening_with_one_missing_Å": 7.0, "energy_of_adding_the_first_eV": {"r²SCAN+rVV10": -1.63, "rev-vdW-DF2": -1.39, "optB88-vdW": -1.34, "spread": "0.29 eV (18%)"}, "loss_by_heat": {"equation": "C₅H₁₄NSi* → CH₂* + C₄H₁₂NSi*", "doubts": ["Only the scission of one of each molecule's Si–C bonds was searched. Its other bonds may part far sooner.", "Some of these results are doubtful; see the notes after them."], "reaction_energy_eV": {"r²SCAN+rVV10": -0.3, "rev-vdW-DF2": -0.24, "optB88-vdW": -0.12, "spread": "0.18 eV (60%)"}, "vibrations": "calculated and estimated", "log10_rate_of_crossing_its_top_per_molecule_per_second": {"r²SCAN+rVV10": [10.7, 11.0, 11.3], "rev-vdW-DF2": [10.5, 10.9, 11.1], "optB88-vdW": [9.7, 10.2, 10.6], "spread": [1.0, 0.8, 0.7]}, "notes_on_the_results": {"doubts": ["By r²SCAN+rVV10 at 250 °C its product mostly falls back, so its rate of crossing is an upper limit on its decomposing by this path.", "In C₅H₁₄NSi* → CH₂* + C₄H₁₂NSi* nothing was followed to the gas. Its products lie where the path ended, which may be far above their lowest places. So the molecule may decompose nearly as fast as it crosses that top."]}}, "loss_by_H₂O": {"equation": "C₅H₁₄NSi* + H₂O → SiMe₃(NMe₂) + OH*", "doubts": ["Some of these results are doubtful; see the notes after them."], "reaction_energy_with_the_by_product_in_the_gas_eV": {"r²SCAN+rVV10": 0.43, "rev-vdW-DF2": 0.32, "optB88-vdW": 0.3, "spread": "0.13 eV (30%)"}, "the_same_with_the_product_settled_to_a_lower_form_which_the_rates_do_not_use_eV": {"r²SCAN+rVV10": 0.1, "rev-vdW-DF2": 0.02, "optB88-vdW": 0.02, "spread": "0.08 eV (80%)"}, "vibrations": "calculated", "log10_rate_per_molecule_per_second": {"r²SCAN+rVV10": [-1.4, -0.8, -0.4], "rev-vdW-DF2": [-1.6, -1.0, -0.5], "optB88-vdW": [-0.6, -0.1, 0.2], "spread": [1.0, 0.9, 0.7]}, "notes_on_the_results": {"doubts": ["The layer is crowded, in that its weakest molecule gains 0.3 eV less than a lone one in r²SCAN+rVV10. Any one molecule's loss can relieve that, so a fast loss may only thin the layer."]}}}, "HfO₂": {"height_Å": 3.5, "bonds_to_the_face": {"Si–O": {"for_each_molecule": 1.0, "mean_Å": 1.66}}, "share_of_the_face_hidden_from_above": 0.76, "widest_opening_from_above_Å": 3.5, "widest_opening_with_one_missing_Å": 5.1, "face's_protons_left_in_the_cell": {"O–H": 5}, "energy_of_adding_the_first_eV": {"r²SCAN+rVV10": -1.02, "rev-vdW-DF2": -0.89, "optB88-vdW": -1.01, "HSE06-D3(BJ)": -1.08, "ωB97M-V": -1.03, "spread": "0.19 eV (19%)"}, "loss_by_heat": {"equation": "C₃H₉OSi* + H* → C₃H₁₀OSi", "note": "In r²SCAN+rVV10 its top is crossed far faster than this, and the rate is set by the escape of what leaves.", "reaction_energy_with_the_by_product_adsorbed_eV": {"r²SCAN+rVV10": 0.79, "rev-vdW-DF2": 0.72, "optB88-vdW": 0.72, "HSE06-D3(BJ)": 0.78, "ωB97M-V": 0.82, "spread": "0.10 eV (13%)"}, "reaction_energy_with_the_by_product_in_the_gas_eV": {"r²SCAN+rVV10": 2.28, "rev-vdW-DF2": 2.02, "optB88-vdW": 2.25, "HSE06-D3(BJ)": 2.31, "ωB97M-V": 2.36, "spread": "0.34 eV (15%)"}, "vibrations": "calculated", "log10_rate_per_molecule_per_second": {"r²SCAN+rVV10": [-7.8, -2.8, 0.5], "rev-vdW-DF2": [-4.7, -0.3, 2.6], "optB88-vdW": [-7.4, 0.8], "HSE06-D3(BJ)": [-8.2, -3.1, 0.3], "ωB97M-V": [-8.7, -3.6, -0.1]}}, "loss_by_H₂O": {"equation": "C₃H₉OSi* + H₂O → C₃H₁₀OSi + OH*", "reaction_energy_with_the_by_product_in_the_gas_eV": {"r²SCAN+rVV10": 0.47, "rev-vdW-DF2": 0.45, "optB88-vdW": 0.6, "HSE06-D3(BJ)": 0.62, "ωB97M-V": 0.55, "spread": "0.17 eV (36%)"}, "vibrations": "calculated", "log10_rate_per_molecule_per_second": {"r²SCAN+rVV10": [0.6, 1.0, 1.1], "rev-vdW-DF2": [0.1, 0.3, 0.5], "optB88-vdW": [0.1, 0.5, 0.7], "HSE06-D3(BJ)": [-0.7, -0.3, 0.0], "ωB97M-V": [-0.4, 0.3, 0.5], "spread": [1.3, 1.3, 1.1]}}}}, "precursor_on_a_full_layer": {"HfO₂": {"note": "These take the layer as given, though r²SCAN+rVV10 doesn't show it to stay at 350 °C.", "cell": "1.19 nm², with 141 atoms in the slab and its layer, 1×1 k-points and a cutoff of 540 eV", "not_searched": ["The clean face's reaction Hf(NMe₂)₄ → Hf(NMe₂)₃* + NMe₂* wasn't searched here."], "whole_molecule": {"held_by": "no bond or hydrogen bond, going by distances", "shortest_distances_Å": {"its N to an inhibitor's H": 2.48}, "height_of_its_Hf_above_the_undisturbed_layer's_highest_heavy_atom_Å": 0.6, "bader_charge_of_the_bound_molecule_e": 0.01, "binding_energy_eV": {"r²SCAN+rVV10": -0.94, "rev-vdW-DF2": -0.76, "optB88-vdW": -1.22, "HSE06-D3(BJ)": -1.06, "ωB97M-V": -1.1, "spread": "0.46 eV (49%)"}, "vibrations": "estimated", "desorption": {"log10_prefactor_per_second_at_250_C": 19.1, "log10_rate_constant_per_second": {"r²SCAN+rVV10": [9.2, 11.1, 12.4], "rev-vdW-DF2": [11.4, 12.9, "at once"], "optB88-vdW": [5.9, 8.5, 10.1], "HSE06-D3(BJ)": [7.8, 10.0, 11.4], "ωB97M-V": [7.3, 9.6, 11.1], "spread": [5.5, 4.4, null]}}}, "fastest_reaction_by_r²SCAN+rVV10_at_250_C": {"equation": "Hf(NMe₂)₄ → HfC₈H₂₄N₄(H)*, with what it took from the face in brackets", "doubts": ["Some of these results are doubtful; see the notes after them."], "sort": "a reaction in which the face's O–H bond parts", "lengths_at_its_top_Å": {"O–H, parting": 1.2, "N–H, forming": 1.34}, "vibrations": "calculated and estimated", "log10_prefactor_per_second_at_250_C": 10.8, "notes_on_the_results": {"doubts": ["By r²SCAN+rVV10 at 250 °C its product mostly falls back, so its rate rests on the assumed further step, and would be higher if that is quicker.", "Its product has a HfC₈H₂₅N₄ with no bond to the face or the layer. Whether that would stay wasn't calculated."]}}, "other_reactions": [{"equation": "O–H* + Hf(NMe₂)₄ → O–Hf(NMe₂)₃* + HNMe₂", "doubts": ["Some of these results are doubtful; see the notes after them."], "notes_on_the_results": {"doubts": ["The search drew one of the face's own O atoms 2.1 Å up in the products, and the energies include that. No barrier to that was calculated.", "Other bonds changed too, or an inhibitor was pushed up, and the energies include that."]}}, {"equation": "O–[C₃H₉Si]* + Hf(NMe₂)₄ → O–Hf(NMe₂)₃* + [C₃H₉Si]NMe₂, where the inhibitor's group is in square brackets", "doubts": ["Some of these results are doubtful; see the notes after them."], "notes_on_the_results": {"doubts": ["Its saddle wasn't followed down to the reactants and the products.", "Other bonds changed too, or an inhibitor was pushed up, and the energies include that."]}}]}}, "precursor_on_a_layer_with_one_molecule_missing": {"W(110)": {"note": "These take the layer as given, though r²SCAN+rVV10 doesn't show it to stay at 150 or 250 or 350 °C.", "cell": "1.48 nm², with 126 atoms in the slab and its layer, 2×2 k-points and a cutoff of 510 eV", "not_searched": ["No further reaction was searched, since in the learned potential the precursor reacts freely with the face itself."], "whole_molecule": {"held_by": "bonding of its Hf to the face's W and bonding of its N to the face's W", "shortest_distances_Å": {"its Hf to the face's W": 2.97}, "height_of_its_Hf_above_the_undisturbed_layer's_highest_heavy_atom_Å": -2.2, "bader_charge_of_the_bound_molecule_e": -0.47, "binding_energy_eV": {"r²SCAN+rVV10": -2.35, "rev-vdW-DF2": -1.78, "optB88-vdW": -1.86, "spread": "0.57 eV (24%)"}, "vibrations": "estimated", "desorption": {"log10_prefactor_per_second_at_250_C": 25.2, "log10_rate_constant_per_second": {"r²SCAN+rVV10": [-2.1, 3.1, 6.6], "rev-vdW-DF2": [4.7, 8.7, 11.3], "optB88-vdW": [3.8, 7.9, 10.7], "spread": [6.8, 5.6, 4.7]}}}, "fastest_reaction_by_r²SCAN+rVV10_at_250_C": {"equation": "Hf(NMe₂)₄ → C₈H₂₃HfN₄* + H*, by C–H scission", "doubts": ["Some of these results are doubtful; see the notes after them."], "sort": "scission of one of its C–H bonds", "lengths_at_its_top_Å": {"C–H, parting": 1.37}, "vibrations": "estimated", "log10_prefactor_per_second_at_250_C": 13.7, "notes_on_the_results": {"doubts": ["Its saddle wasn't followed down to the reactants and the products."]}}}, "HfO₂": {"note": "These take the layer as given, though r²SCAN+rVV10 doesn't show it to stay at 350 °C.", "cell": "1.19 nm², with 129 atoms in the slab and its layer, 1×1 k-points and a cutoff of 540 eV", "not_searched": ["The clean face's reaction Hf(NMe₂)₄ → Hf(NMe₂)₃* + NMe₂* wasn't searched here."], "whole_molecule": {"held_by": "no bond or hydrogen bond, going by distances", "shortest_distances_Å": {"its H to the face's Hf": 2.69}, "height_of_its_Hf_above_the_undisturbed_layer's_highest_heavy_atom_Å": 0.2, "bader_charge_of_the_bound_molecule_e": 0.01, "binding_energy_eV": {"r²SCAN+rVV10": -1.04, "rev-vdW-DF2": -0.9, "optB88-vdW": -1.33, "HSE06-D3(BJ)": -1.25, "ωB97M-V": -1.15, "spread": "0.43 eV (41%)"}, "vibrations": "estimated", "desorption": {"log10_prefactor_per_second_at_250_C": 19.1, "log10_rate_constant_per_second": {"r²SCAN+rVV10": [8.1, 10.2, 11.6], "rev-vdW-DF2": [9.7, 11.5, 12.7], "optB88-vdW": [4.6, 7.4, 9.3], "HSE06-D3(BJ)": [5.6, 8.2, 9.9], "ωB97M-V": [6.8, 9.1, 10.7], "spread": [5.1, 4.1, 3.4]}}}, "other_reactions": [{"doubts": ["Its top is a structure with a sum of its reacting bonds' lengths held where, in DFT's own scan along that, the force on its spring changed sign.", "Some of these results are doubtful; see the notes after them."], "notes_on_the_results": {"doubts": ["Its top is a constrained structure, and no saddle.", "Other bonds changed too, or an inhibitor was pushed up, and the energies include that."]}}]}}, "comparison": {"about": "These are calculated steps on ideal slabs, and no forecast of whether or where a film grows, even where the methods agree. A rule that we built on such steps called 22 of 50 published cases of selective deposition rightly (44%), where always saying “no selectivity” gets 25. What follows comes from the same states as the rates above. The precursor's uptake is how often an empty site gains it for at least a second. Where the bound molecule stays that long, every collision is assumed to count, less any that a calculated saddle before that state turns back. Otherwise it's the collisions times the chance of its likeliest reaction that leaves its central atom there. It has a range where a product can fall back or carry that atom off, or where the whole molecule, if it ignored its neighbours, would fill most sites but leaves within a second, as the further step that uses that state up takes a second or no time. Where r²SCAN+rVV10 has a by-product leave within that second, its calculated exit is the further step, and gives no range. By our own criterion the inhibitor stays where a lone molecule takes the layer's form within 100 s at 100 Pa, and then can't return to the gas within a second. A form that loses an H to a metal, or an acidic one to a bare metallic nitride's N or a metal's adsorbed O (whose hop to the metal is assumed), stays instead unless it's over 0.2 eV uphill in free energy, with that H adsorbed or gone as H₂ at 0.1 Pa, and always where we lack the H's energy. The layer is then taken to be complete, unless heat removes one of its molecules, or takes one over the top of a scission on a metal (other than a β hydrogen's), within a second, which may only thin it, and the precursor then has no rate. Nor has it where a form that wouldn't last crosses such a top, or loses one of two fragments other than H, sooner than it returns to the gas. Otherwise, where no form stays the surface is taken to be clean, though a few molecules may still break there, and where only another form does, whose layer wasn't calculated, the precursor has no rate. A layer is full by our own cut-off on what a further molecule gains, and a missing molecule's site is as it was before the inhibitor came. Further bonds, cross-links and reactions of a molecule's leftover ligands are left out, and only a few sorts of loss were searched. A form that has given off a by-product is assumed not to return, though on a hydroxylated oxide it might, by taking a neighbouring OH's proton.", "the_inhibitor's_fate": {"W(110)": {"note": "These leave out a possible way of decomposing, which wasn't searched.", "r²SCAN+rVV10": ["thins or decomposes", "thins or decomposes", "thins or decomposes"], "rev-vdW-DF2": ["thins or decomposes", "thins or decomposes", "thins or decomposes"], "optB88-vdW": ["thins or decomposes", "thins or decomposes", "thins or decomposes"]}, "HfO₂": {"r²SCAN+rVV10": ["stays", "stays", "thins or decomposes"], "rev-vdW-DF2": ["stays", "stays", "thins or decomposes"], "optB88-vdW": ["stays", "stays", "thins or decomposes"], "HSE06-D3(BJ)": ["stays", "stays", "thins or decomposes"], "ωB97M-V": ["stays", "stays", "stays"]}}, "log10_of_the_precursor's_uptake_on_W(110)_over_that_on_HfO₂": {"without the inhibitor": {"r²SCAN+rVV10": [0.0, 0.0, 0.0], "rev-vdW-DF2": [0.0, 0.0, 0.2], "optB88-vdW": [0.0, 0.0, 0.0], "spread": [0.0, 0.0, 0.2]}}, "at_250_C": {"the inhibitor": "By r²SCAN+rVV10, on W(110) the inhibitor thins or decomposes, and on HfO₂ it stays. On W(110) heat breaks up a better-held molecule of the layer in very roughly 10^-11 s (C₅H₁₄NSi* → CH₂* + C₄H₁₂NSi*, -0.3 eV), though its fragments may rejoin. What that leaves can differ from the calculated gap. On W(110) H₂O removes a better-held molecule of the layer in about 10^1 s (C₅H₁₄NSi* + H₂O → SiMe₃(NMe₂) + OH*, +0.4 eV), which may only thin it, as it's crowded. What that leaves can differ from the calculated gap. On HfO₂ heat removes a better-held molecule of the layer in about 10^3 s (C₃H₉OSi* + H* → C₃H₁₀OSi, +2.3 eV). What that leaves can differ from the calculated gap. On HfO₂ H₂O removes a better-held molecule of the layer in about 10^-1 s (C₃H₉OSi* + H₂O → C₃H₁₀OSi + OH*, +0.5 eV). What that leaves can differ from the calculated gap. On HfO₂ one more molecule would still lower the free energy, by about 0.8 eV, so a real layer is probably denser, and may block better. The film's own surface is like HfO₂, so in this model further doses of the inhibitor would fare on the film as they do there.", "without the inhibitor": "By r²SCAN+rVV10, on W(110) the precursor binds by 4.0 eV and stays, and is assumed to be taken up at every collision, which is an upper limit, as any barrier on its way in is left out. On HfO₂ the precursor is taken up by reacting (O–H* + Hf(NMe₂)₄ → O–Hf(NMe₂)₃* + HNMe₂), at about 10^4 s⁻¹. Its calculated uptake is within tenfold on the two by all 3 methods. It's over 1 s⁻¹ on both by all 3 methods."}}, "run_times": {"about": "Measured hours of all the calculations that this pair draws on, most of which other records share. A card is a GPU.", "programs": ["dft", "dft", "PET-MAD-S 1.6.0", "simple-dftd3 1.7"], "r²SCAN+rVV10": {"core_hours": 1741.73}, "rev-vdW-DF2": {"core_hours": 125.47}, "optB88-vdW": {"core_hours": 129.02}, "HSE06-D3(BJ)": {"core_hours": 12.44, "card_hours": 0.41}, "ωB97M-V": {"core_hours": 35.39, "card_hours": 0.89}, "searches, and other runs": {"core_hours": 671.27, "card_hours": 0.34}}}